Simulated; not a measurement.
{"material": "amorphous Y₂O₃", "defect": "Sr in place of Y", "method": "These results are calculated by density functional theory, in the hybrid HSE06 unless a key names another functional. The film is modelled by 6 periodic cells, with no surface, which were chosen from 12 for a low energy and a wide gap. First the learned potential PET-MAD-S 1.6 quenched them from the melt at about 600 K/ps, with springs to keep hot anions from pairing. r²SCAN then aged each by keeping whichever of over 100 local disturbances lowered it, and r²SCAN+rVV10 relaxed it to zero stress. Plain r²SCAN then relaxed its atoms once more. Each site is a random Y atom of a cell. The film only relaxes about the defect, and isn't melted or annealed with it, so an impurity that was there during growth may be bonded otherwise. Our plane-wave PAW DFT code relaxed each charge at fixed volume and spin, first in r²SCAN (500 eV) from distorted starts and from the neighbouring charges' structures, and then in HSE06 (450 eV) from the best of those, at the k-point (¼, ¼, ¼), with Γ too for the band edges. Spin–orbit coupling and zero-point motion are left out. Charged cells have Kumagai and Oba's correction, and vertical levels that of Gake et al., both in our own code, with the film's dielectric constants from perturbation theory in r²SCAN, at Γ in one to three of its cells.", "known_error": "In our tests, mostly on vacancies, H and main-group guests in oxides and nitrides, a site's thermodynamic level in HSE06 moved by 0.05 eV in VASP at the same structures (root mean square), by 0.2 in a cell four times as large, and by 0.2 with 60% more starts, which moved a mean of six sites by 0.1. Most hardly moved, and a few by 1 eV or more. Those starts moved HSE06's vertical levels by 0.4 eV, and formation energies in both HSE06 and r²SCAN by 0.2, apart from two sites in Si₃N₄. Where we compared them, HSE06's gaps of such cells lay from about 1.5 eV under measured ones (SiO₂ and AlN) to about 1 over (Nb₂O₅), so whether a level near an edge is in a real film's gap isn't settled.", "check_against_measurements": "In HSE06, eleven vertical levels in amorphous oxides were 0.9 eV from measured absorption, photoemission and detrapping energies (root mean square), which misses our bar of 0.6, though an absorption also has the attraction that these leave out. The error in a change was 1.2 eV, against 2.1 for predicting none. HSE06's thermodynamic levels in two silicate glasses failed against redox potentials in melts: under 80% of pairs were in order, and changes were worse than predicting none. A melt compensates each charge and these cells don't, and the errors follow the defect's charge, by about 1 eV for each unit.", "definitions": "A level is the Fermi level at which two relaxed charges are equal in energy, whatever barrier lies between them. A vertical level keeps the atoms of its first charge, and has no attraction between electron and hole. Each method's edges are its own highest filled and lowest empty levels of the same cell with nothing added. They can be tail states, and they and the film's own traps can lie on the miscoordinated atoms that a fast quench leaves. U is the level at which a charge gains an electron less that at which it loses one. It is given only at sites where every carrier is on or beside the defect, and the spin on the Sr changes in both steps with no bond between anions made or broken, so its mean needn't be the difference of the mean levels. A carrier counts as spread if under about half of it lies in a sphere of 15 atoms' volume. So small a cell can't hold a shallow, hydrogen-like state. A state with no unpaired electron is spin-restricted. Each method has its own state of each charge, which is the lowest that it found, except that one with a spread carrier has to be 0.7 eV lower to count, and one with a carrier trapped elsewhere 0.5 eV. Charges that weren't tried can be lower, as the film itself can trap further carriers. A bond is any contact within 0.45 Å of the covalent radii's sum that no third atom bridges at over 80°. Formation energies have the Fermi level at the method's own valence edge, and exchange atoms with fcc Sr and hcp Y. They leave out what the glass itself gained, where undoing the defect shows a gain. If the Sr held all the change, its formal valence would be the charge plus 3. An atom's spin or share is that in its Voronoi cell.", "charges_tried": ["0", "−1"], "site": "3 of 6", "place_angstrom": [7.23, 8.31, 5.23], "bonds_of_the_Y_that_was_there_in_r2scan": "O at 2.20, O at 2.24, O at 2.24, O at 2.30, O at 2.31, O at 2.33 Å", "the_host_cells_atoms_by_number_of_bonds_in_r2scan": {"O": {"3": 8, "4": 50, "5": 5}, "Y": {"5": 8, "6": 29, "7": 5}}, "structure_before_relaxing_made_from_the_r2scan_host": {"lattice_angstrom": [[11.461, 0.265, 0.094], [0.265, 11.883, 0.125], [0.094, 0.125, 11.383]], "positions_angstrom": {"O1": [6.71, 1.31, 3.44], "O2": [4.58, 6.41, 10.09], "O3": [4.72, 5.18, 1.33], "O4": [3.62, 2.58, 8.12], "O5": [1.41, 2.02, 0.9], "O6": [9.84, 6.15, 3.15], "O7": [6.94, 0.76, 10.71], "O8": [3.59, 11.79, 5.67], "O9": [6.37, 10.37, 5.08], "O10": [2.15, 11.18, 8.25], "O11": [0.48, 10.54, 5.51], "O12": [2.15, 4.86, 11.24], "O13": [4.15, 1.92, 2.2], "O14": [1.6, 4.61, 2.91], "O15": [4.21, 11.12, 2.87], "O16": [2.88, 2.6, 5.21], "O17": [5.67, 2.54, 5.7], "O18": [8.7, 9.06, 3.64], "O19": [7.42, 6.36, 9.62], "O20": [11.04, 9.71, 8.73], "O21": [11.28, 8.02, 6.42], "O22": [7.31, 3.06, 0.83], "O23": [10.63, 5.05, 0.71], "O24": [3.86, 7.91, 2.62], "O25": [1.41, 9.98, 10.68], "O26": [9.98, 2.4, 0.68], "O27": [8.78, 3.75, 6.61], "O28": [8.49, 0.6, 5.7], "O29": [8.32, 6.71, 6.5], "O30": [1.1, 4.23, 8.65], "O31": [-0.27, 1.74, 9.38], "O32": [0.36, 8.18, 3.08], "O33": [2.91, 9.12, 5.62], "O34": [4.68, 5.31, 4.42], "O35": [1.42, 7.47, 0.61], "O36": [7.16, 11.08, 1.8], "O37": [1.02, 0.93, 3.74], "O38": [6.87, 3.22, 9.31], "O39": [7.2, 8.75, 0.53], "O40": [5.21, 5.1, 7.82], "O41": [10.17, 2.69, 3.69], "O42": [10.24, 11.42, 3.48], "O43": [10.7, 6.84, 9.01], "O44": [4.76, 9.11, 8.6], "O45": [5.89, 11.78, 7.91], "O46": [9.0, 0.25, 9.08], "O47": [8.81, 9.64, 6.3], "O48": [10.35, 11.24, 0.39], "O49": [10.15, 7.96, 0.41], "O50": [6.57, 7.58, 3.22], "O51": [7.8, 4.4, 3.88], "O52": [0.31, 1.78, 6.39], "O53": [4.58, 9.03, 11.45], "O54": [4.51, 3.21, 10.85], "O55": [9.44, 4.22, 9.52], "O56": [1.48, 11.01, 1.97], "O57": [2.05, 7.65, 8.48], "O58": [11.37, 4.82, 5.98], "O59": [4.24, 12.1, 10.81], "O60": [2.87, 5.96, 6.44], "O61": [7.75, 5.72, 1.06], "O62": [5.25, 7.91, 6.1], "O63": [7.92, 9.5, 9.15], "Y64": [11.04, 1.03, 2.0], "Y65": [9.46, 8.31, 7.87], "Y66": [5.46, 9.4, 2.04], "Y67": [8.03, 11.24, 3.84], "Y68": [8.01, 11.31, 7.62], "Y69": [7.66, 2.53, 5.04], "Y70": [4.81, 10.2, 6.58], "Y71": [10.77, 3.45, 7.81], "Y72": [10.59, 9.27, 4.7], "Y73": [9.08, 3.98, 2.0], "Y74": [9.42, 5.37, 5.15], "Y75": [1.3, 9.39, 7.14], "Y76": [3.5, 6.97, 0.63], "Y77": [10.61, 0.78, 5.13], "Y78": [6.14, 5.49, 2.93], "Y79": [0.55, 7.94, 10.06], "Y80": [7.42, 4.87, 7.98], "Y81": [0.34, 3.37, 10.84], "Y82": [11.73, 9.68, 1.36], "Y83": [3.05, 3.69, 1.46], "Y84": [4.22, 4.07, 6.13], "Y85": [2.85, 0.4, 1.17], "Y86": [11.43, 11.69, 9.73], "Y87": [4.18, 7.09, 7.9], "Y88": [8.35, 10.78, 11.15], "Y89": [3.31, 4.37, 9.44], "Y90": [0.86, 6.01, 7.26], "Y91": [8.53, 7.68, 1.98], "Y92": [6.23, 4.71, 11.03], "Y93": [2.33, 1.22, 7.0], "Y94": [0.31, 6.13, 2.0], "Y95": [6.3, 8.26, 10.08], "Y96": [3.45, 10.3, 9.93], "Y97": [6.14, 1.29, 1.32], "Y98": [5.28, 1.55, 9.31], "Y99": [0.92, 3.1, 4.39], "Y100": [3.65, 7.23, 4.65], "Y101": [4.55, 1.22, 4.29], "Y102": [9.39, 6.13, 10.63], "Y103": [8.68, 2.21, 10.31], "Y104": [2.3, 10.75, 4.1], "Sr105": [7.23, 8.31, 5.23]}}, "gap_in_hse06_ev": 5.29, "gap_in_r2scan_ev": 4.3, "levels": [{"charges": "0/−1", "above_valence_edge_in_hse06_ev": 1.49, "below_conduction_edge_in_hse06_ev": 3.81, "above_valence_edge_in_r2scan_ev": 0.78, "notes_on_hse06": ["Here the spin changes on the atoms beside the Sr, and hardly on the Sr itself."]}], "vertical_levels": [{"from_charge": "0", "to_charge": "−1", "above_valence_edge_in_hse06_ev": 3.62, "below_conduction_edge_in_hse06_ev": 1.67}], "gained_by_the_glass_itself_in_hse06_ev": 0.1, "gained_by_the_glass_itself_in_r2scan_ev": 0.4, "states_in_hse06": [{"charge": "0", "unpaired_electrons": 1, "carriers": "on or beside the defect", "lowest_of_the_charges_tried_at_fermi_levels": "below 1.49 eV", "formation_energy_in_r2scan_ev": 4.02, "bonds_of_the_added_Sr": "O at 2.35, O at 2.36, O at 2.44, O at 2.49, O at 2.51 Å", "atoms_with_most_spin": [{"atom": "O62", "spin": 0.59, "from_the_added_atom_angstrom": 2.3, "bonds": "Y at 2.28, Sr at 2.35, Y at 2.44, Y at 2.46 Å"}, {"atom": "O33", "spin": 0.38, "from_the_added_atom_angstrom": 4.2, "bonds": "Y at 2.25, Y at 2.29, Y at 2.40, Y at 2.50 Å"}], "other_minima": [{"uncorrected_energy_over_this_in_hse06_ev": 0.79, "unpaired_electrons": 1, "carriers": "some trapped elsewhere in the film"}], "unpaired_electrons_tried_in_either_method": [1], "starts": {"HSE06": 3, "r²SCAN": 13}, "largest_force_ev_per_angstrom": 0.018, "relaxed_positions_of_atoms_that_moved_over_0.15_angstrom": {"O1": [6.64, 1.2, 3.53], "O2": [4.35, 6.12, 9.94], "O6": [10.07, 7.02, 3.46], "O8": [3.51, 11.69, 5.5], "O9": [6.51, 10.63, 5.52], "O10": [2.52, 11.04, 8.05], "O11": [0.53, 10.42, 5.3], "O12": [2.12, 4.83, 11.44], "O13": [4.13, 1.78, 2.25], "O14": [2.04, 5.0, 3.12], "O15": [4.11, 10.83, 2.68], "O18": [9.75, 9.78, 2.81], "O19": [7.32, 6.29, 9.72], "O20": [11.11, 9.82, 8.62], "O21": [11.47, 7.94, 6.41], "O23": [10.58, 5.22, 0.66], "O24": [4.26, 7.52, 2.54], "O26": [9.92, 2.55, 0.69], "O28": [8.57, 0.7, 5.97], "O29": [8.57, 6.61, 6.63], "O30": [1.01, 4.2, 8.83], "O31": [-0.47, 1.75, 9.46], "O32": [1.2, 8.42, 3.27], "O33": [2.94, 8.87, 5.63], "O37": [0.56, 1.38, 3.76], "O39": [7.24, 8.88, 0.31], "O40": [5.55, 5.41, 7.42], "O41": [10.74, 4.35, 3.36], "O42": [9.65, 12.84, 3.59], "O45": [5.75, 11.79, 8.06], "O46": [8.85, 0.1, 9.22], "O47": [9.09, 9.64, 5.84], "O48": [10.38, 11.4, 0.45], "O49": [10.12, 8.2, 0.22], "O50": [6.9, 8.01, 3.15], "O52": [0.37, 1.66, 6.55], "O53": [4.56, 8.83, 11.33], "O56": [1.33, 11.12, 2.12], "O58": [11.42, 4.79, 6.13], "O60": [2.82, 5.74, 6.48], "O61": [7.86, 5.93, 1.15], "O62": [4.79, 7.98, 5.84], "O63": [7.81, 9.29, 8.61], "Y65": [9.59, 8.38, 7.65], "Y66": [5.51, 9.33, 1.87], "Y68": [7.83, 11.28, 7.5], "Y70": [4.72, 10.29, 6.68], "Y72": [10.79, 8.88, 4.55], "Y73": [8.99, 4.13, 1.91], "Y74": [9.56, 5.37, 5.03], "Y76": [3.44, 6.83, 0.55], "Y77": [10.68, 0.69, 5.26], "Y78": [6.11, 5.9, 2.87], "Y80": [7.59, 4.92, 7.93], "Y84": [4.4, 4.08, 6.13], "Y86": [11.27, 11.73, 9.79], "Y87": [4.1, 7.02, 7.79], "Y88": [8.39, 10.91, 11.31], "Y89": [3.15, 4.27, 9.57], "Y90": [0.85, 5.98, 7.41], "Y91": [8.68, 7.99, 1.91], "Y94": [0.33, 5.92, 2.1], "Y95": [6.37, 8.27, 9.91], "Y99": [1.03, 3.34, 4.46], "Y100": [3.21, 6.85, 4.36], "Y104": [2.36, 10.32, 3.95], "Sr105": [7.1, 8.2, 5.49]}}, {"charge": "−1", "unpaired_electrons": 0, "lowest_of_the_charges_tried_at_fermi_levels": "above 1.49 eV", "formation_energy_in_r2scan_ev": 4.8, "correction_included_in_hse06_ev": 0.11, "bonds_of_the_added_Sr": "O at 2.28, O at 2.33, O at 2.44, O at 2.46, O at 2.52 Å", "unpaired_electrons_tried_in_either_method": [0], "starts": {"HSE06": 2, "r²SCAN": 8}, "largest_force_ev_per_angstrom": 0.01, "relaxed_positions_of_atoms_that_moved_over_0.15_angstrom": {"O6": [10.04, 7.04, 3.54], "O9": [6.5, 10.6, 5.37], "O11": [0.37, 10.52, 5.4], "O13": [4.1, 1.78, 2.21], "O14": [1.97, 4.77, 2.99], "O15": [4.05, 10.89, 2.8], "O18": [9.66, 9.8, 2.91], "O21": [11.42, 7.99, 6.49], "O23": [10.62, 5.21, 0.69], "O24": [4.27, 7.55, 2.61], "O26": [9.98, 2.57, 0.62], "O28": [8.48, 0.69, 5.86], "O29": [8.53, 6.59, 6.71], "O32": [1.08, 8.61, 3.33], "O34": [4.89, 5.47, 4.54], "O35": [1.32, 7.38, 0.78], "O37": [0.63, 1.25, 3.71], "O39": [7.2, 8.84, 0.39], "O41": [10.67, 4.31, 3.4], "O42": [9.62, 12.99, 3.52], "O47": [9.05, 9.64, 6.09], "O48": [10.34, 11.39, 0.39], "O49": [10.11, 8.2, 0.25], "O50": [6.88, 7.98, 3.12], "O51": [7.82, 4.53, 3.8], "O56": [1.29, 11.14, 2.04], "O61": [7.87, 5.88, 1.13], "O62": [5.04, 7.94, 6.1], "O63": [7.9, 9.41, 8.97], "Y64": [10.95, 1.14, 1.9], "Y68": [7.9, 11.26, 7.48], "Y72": [10.73, 8.93, 4.64], "Y73": [9.0, 4.08, 1.9], "Y74": [9.54, 5.37, 5.06], "Y78": [6.11, 5.88, 2.88], "Y91": [8.66, 8.01, 1.92], "Y94": [0.31, 5.89, 2.18], "Y99": [1.0, 3.28, 4.43], "Y100": [3.5, 7.17, 4.64], "Y104": [2.2, 10.51, 4.04], "Sr105": [7.2, 8.17, 5.42]}}]}